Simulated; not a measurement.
{"formula": "LaMg7Al5", "space_group": "Imm2", "property": "plasma frequency and Fermi velocity", "method": {"name": "r²SCAN", "program": "The DFT code and BoltzTraP2 26.3.1", "known_error": "In our tests on 28 metals, its plasma frequencies missed the measured ones by 13% in the median and were mostly too high, most of all in the magnets Fe and FeSn, at 1.7 and 2.6 times the measured."}, "notes": ["BoltzTraP2 interpolated the bands from 2272 irreducible k-points. The sums over the Fermi surface are at 300 K, without spin–orbit coupling. The plasma frequency is Drude's, unscreened. All electrons are taken to have one mean free path λ, which isn't calculated. Correlations that make electrons heavier are left out."], "values": {"plasma_frequency_eV": 4.72, "rms_fermi_velocity_1e5_m_per_s": 6.95, "resistivity_times_mean_free_path_1e-16_ohm_m2": 16.3, "lowest_plasma_frequency_eV": 3.95, "highest_plasma_frequency_eV": 5.59, "resistivity_times_mean_free_path_along_best_axis_1e-16_ohm_m2": 12.5, "resistivity_times_mean_free_path_along_worst_axis_1e-16_ohm_m2": 20.7}, "structure": {"cell": {"a": 5.615, "b": 9.818, "c": 9.871}, "sites": [["La", "2a", 0, 0, 0], ["Mg", "2a", 0, 0, 0.3439], ["Mg", "2a", 0, 0, 0.6417], ["Mg", "2b", 0, 0.5, 0.2696], ["Mg", "4d", 0, 0.2897, 0.4904], ["Mg", "4d", 0, 0.3517, 0.9882], ["Al", "2b", 0, 0.5, 0.7066], ["Al", "8e", 0.2496, 0.2443, 0.2394]], "relaxed_in": "r²SCAN", "starting_structure": "a calculated one from the Alexandria database"}, "ground_state": {"method": "r²SCAN", "program": "dft", "energy_above_hull_meV_per_atom": 26, "magnetic_order": "none"}, "notes_on_the_results": {"notes": ["The plasma frequency is 5.59 eV along a, 4.46 along b and 3.95 along c, with a root mean square of 4.72. On their own k-mesh, these sums have 0.37 states per eV and atom at the Fermi level.", "The resistivity times λ is 12.5 × 10⁻¹⁶ Ω m² along a, 17.8 along b and 20.7 along c, with a harmonic mean of 16.3."]}, "run_times": {"this_property": ["r²SCAN single point with band energies, 10 runs (13 atoms, 160 k-points): from 10 s (bands at 59 k-points) to 46 s (bands at 1,136 k-points) on 16 vCPUs (AMD EPYC), summing to 4.6 min.", "BoltzTraP2, band interpolation and Boltzmann transport, 5 runs (13 atoms, 7 bands): from 4 s (59 irreducible k-points) to 32 s (2,272 irreducible k-points) on 4 vCPUs (AMD EPYC), summing to 60 s.", "Together these used 78 vCPU-minutes."]}}